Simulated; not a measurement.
{"material": "amorphous Mg₀.₉Al₀.₁O₁.₀₅ on monolayer MoS₂", "family": "amorphous insulators on monolayer channels", "design": {"channel": "MoS2", "host": "Mg", "guest": "Al", "share": 0.1, "nitrogen": 0}, "what": "one periodic stack of amorphous Mg₀.₉Al₀.₁O₁.₀₅ and monolayer MoS₂, with two interfaces", "formula": "Al8Mg67Mo12H8O83S24", "method": "A stack is periodic, with one perfect trigonal prismatic sheet of 12 formula units between the two faces of a film of the insulator. The film was melted and quenched alone by the learned potential PET-MAD, with every mass set to 25 u, and four hydrogens on each face, which extra anions balance (two H₂O in an oxide). Restraints kept it within 21 Å, the anions apart, and each hydrogen on an anion near its face. That potential, with D3's dispersion, laid the sheet on the film and set the stack's height. Then r²SCAN+rVV10 relaxed its atoms for up to about eight steps at Γ, and r²SCAN at one other k-point lined up the sheet and the film's middle by the potentials at their atoms. The insulator's edges are medians over 6 cells of the glass alone, which PET-MAD quenched and r²SCAN relaxed. They are from PBE0 with 1/ε∞ of exact exchange, in one snapshot of PET-MAD's zero-point and 300 K vibrations. The sheet is cut from the 2H crystal, as r²SCAN+rVV10 relaxes that. Its edges are the free sheet's in HSE06, each moved as spin–orbit coupling moves r²SCAN's. The code is our DFT code, but for the crystal, the spin–orbit shifts and the glass's ε∞, which are VASP's.", "check_against_measurements": {"summary": "This method failed its check, against 20 barriers for holes by photoemission on MoS₂ and WS₂ of one or more layers. A change of insulator was 1.31 eV off (root mean square), where 0.5 was allowed and predicting no change gives 1.28. The values were 1.0 eV off, and the worst, one each of TiO₂ and ZnO, 2.5 eV. Three changes of channel on silica were 0.95 eV off, against 0.57. Six conduction edges by internal photoemission were from 0.4 eV too low to 1.4 eV too high. These figures are from before hydrogen was tethered to the anions in the melt. The channel's gap, which the barrier for electrons subtracts, is unchecked, as are the density, the permittivity and the bonds.", "properties": {}}, "caveats": ["The barriers rest on the dipoles of the film's faces, which the potential and the assumed amount of hydrogen set, and the standard errors leave that out. The potential feels no long-range field, and nothing keeps a film unpolarised. So a stack's barriers are for the film's middle, between faces whose own can differ by 2 eV. An insulator that is grown on a sheet may meet it quite differently, and its screening of the sheet's gap isn't included.", "A stack has a gap if r²SCAN gives it over 0.3 eV at its one k-point. The others are averaged in, and the mean is unsound if they are the majority.", "By our own rule, a cell is partly crystallised if its cations' strongest Bragg peak is over half a perfect crystal's. Glassy ones have 0.15 to 0.4 of it, and some lie between.", "The hybrid's gaps of these glasses can miss those of real films by about 2 eV either way. Silica's is 9.9 eV against a measured 8.9 (Afanas'ev and Stesmans, 2000).", "The quick quench leaves defects in some films, such as molecules of water, or silicon with under four anions."], "this_stack": {"electron_barrier_ev": 2.734, "hole_barrier_ev": 0.902, "r2scan_gap_at_one_k_point_ev": 1.366}, "mean_of_all_stacks": {"electron_barrier_ev": 2.899, "hole_barrier_ev": 0.736, "percent_with_a_gap": 100.0}, "partly_crystallised": false, "strongest_bragg_peak_of_the_cations": 0.124, "closest_pair_across_without_hydrogen": {"atoms": "S–O", "angstrom": 2.77}, "hydrogens_on_no_anion": 0, "oxygens_with_two_or_more_hydrogens": 0, "quench_ps": 15.0, "structure_from_learned_potential": {"lattice_angstrom": [[11.0, 0.0, 0.0], [-5.5, 9.526, 0.0], [0.0, 0.0, 26.459]], "sites_fractional": [["Mo", 0.1725, 0.6656, 0.0512], ["S", 0.8409, 0.3335, 0.9931], ["S", 0.8418, 0.3338, 0.1103], ["Mo", 0.3393, 0.9993, 0.0516], ["S", 0.0065, 0.6659, 0.9923], ["S", 0.0067, 0.6664, 0.1101], ["Mo", 0.1738, 0.1656, 0.0508], ["S", 0.8411, 0.8332, 0.992], ["S", 0.8401, 0.8325, 0.1097], ["Mo", 0.339, 0.4972, 0.0501], ["S", 0.0073, 0.1658, 0.9927], ["S", 0.0074, 0.166, 0.1096], ["Mo", 0.5067, 0.8332, 0.0506], ["S", 0.1725, 0.4993, 0.9918], ["S", 0.1737, 0.4978, 0.109], ["Mo", 0.506, 0.3319, 0.051], ["S", 0.1742, 0.9988, 0.9922], ["S", 0.173, 0.0, 0.1098], ["Mo", 0.6747, 0.6657, 0.0505], ["S", 0.3402, 0.3311, 0.9916], ["S", 0.3396, 0.3329, 0.1095], ["Mo", 0.841, 0.9991, 0.051], ["S", 0.5072, 0.6648, 0.9926], ["S", 0.5062, 0.666, 0.1078], ["Mo", 0.674, 0.1665, 0.0518], ["S", 0.3392, 0.8335, 0.9926], ["S", 0.34, 0.8326, 0.11], ["Mo", 0.8408, 0.4997, 0.0513], ["S", 0.5061, 0.1651, 0.9932], ["S", 0.5064, 0.1666, 0.1104], ["Mo", 0.0069, 0.8325, 0.051], ["S", 0.6739, 0.498, 0.9922], ["S", 0.6723, 0.4988, 0.1092], ["Mo", 0.007, 0.332, 0.051], ["S", 0.6744, 0.0007, 0.9926], ["S", 0.674, 0.9984, 0.11], ["O", 0.6731, 0.053, 0.8134], ["O", 0.1856, 0.608, 0.2096], ["Mg", 0.7466, 0.9639, 0.7698], ["Mg", 0.1258, 0.4965, 0.6571], ["O", 0.482, 0.7845, 0.4741], ["O", 0.1711, 0.1171, 0.7032], ["Mg", 0.4346, 0.6475, 0.4213], ["Mg", 0.1101, 0.5925, 0.3541], ["Mg", 0.8653, 0.2263, 0.298], ["O", 0.969, 0.3391, 0.7939], ["Mg", 0.204, 0.7728, 0.2412], ["O", 0.2206, 0.2486, 0.3387], ["Mg", 0.9442, 0.8424, 0.5206], ["O", 0.5428, 0.1696, 0.5422], ["Mg", 0.2032, 0.9293, 0.3359], ["O", 0.7682, 0.9601, 0.4655], ["O", 0.9145, 0.2545, 0.4716], ["O", 0.0001, 0.2373, 0.2488], ["Mg", 0.9421, 0.9641, 0.8418], ["O", 0.4546, 0.4207, 0.5655], ["O", 0.9579, 0.0511, 0.7734], ["Mg", 0.8525, 0.78, 0.6357], ["O", 0.5059, 0.8004, 0.8943], ["O", 0.4253, 0.4697, 0.4328], ["O", 0.1515, 0.0905, 0.8392], ["O", 0.5482, 0.9649, 0.3525], ["Mg", 0.1838, 0.2679, 0.2638], ["O", 0.4126, 0.9597, 0.7429], ["O", 0.1936, 0.6321, 0.7128], ["Mg", 0.1557, 0.5042, 0.7735], ["O", 0.5856, 0.7799, 0.7543], ["O", 0.5482, 0.1111, 0.6413], ["O", 0.1202, 0.6309, 0.6089], ["O", 0.2923, 0.6813, 0.8061], ["Mg", 0.1506, 0.9915, 0.4505], ["O", 0.1775, 0.6297, 0.4958], ["Mg", 0.0294, 0.0927, 0.362], ["O", 0.4272, 0.7986, 0.2573], ["Mg", 0.1222, 0.766, 0.707], ["O", 0.2519, 0.4214, 0.6455], ["Mg", 0.1295, 0.0255, 0.7682], ["O", 0.6524, 0.2371, 0.7377], ["O", 0.7359, 0.5734, 0.2286], ["Mg", 0.0811, 0.2405, 0.8137], ["O", 0.0947, 0.8297, 0.7734], ["O", 0.469, 0.8193, 0.6658], ["O", 0.9528, 0.8382, 0.444], ["Mg", 0.0625, 0.4292, 0.5064], ["O", 0.9216, 0.3973, 0.6712], ["Mg", 0.2713, 0.8459, 0.8028], ["Mg", 0.0731, 0.4395, 0.2485], ["Mg", 0.6393, 0.8272, 0.5192], ["Mg", 0.8462, 0.2795, 0.7337], ["Mg", 0.7532, 0.7794, 0.4399], ["O", 0.4452, 0.2533, 0.8052], ["O", 0.2977, 0.6115, 0.3695], ["Mg", 0.4868, 0.2785, 0.6], ["O", 0.2799, 0.1337, 0.5911], ["Mg", 0.1996, 0.1995, 0.5386], ["Mg", 0.8813, 0.7454, 0.2659], ["O", 0.3967, 0.9022, 0.5667], ["O", 0.9839, 0.0529, 0.5319], ["Mg", 0.6281, 0.5167, 0.6693], ["O", 0.2302, 0.915, 0.66], ["Mg", 0.5359, 0.4938, 0.2449], ["Al", 0.3437, 0.6227, 0.2317], ["Mg", 0.7562, 0.264, 0.515], ["O", 0.1883, 0.3743, 0.5402], ["O", 0.6492, 0.9148, 0.5837], ["O", 0.6513, 0.6884, 0.6414], ["Mg", 0.3692, 0.3819, 0.8156], ["O", 0.0189, 0.6457, 0.4072], ["O", 0.7069, 0.2738, 0.2942], ["Mg", 0.408, 0.2547, 0.3209], ["Al", 0.5503, 0.761, 0.6236], ["O", 0.6109, 0.1218, 0.4425], ["O", 0.4964, 0.6274, 0.2122], ["Mg", 0.7969, 0.2239, 0.4073], ["Mg", 0.6008, 0.9386, 0.4276], ["O", 0.448, 0.2409, 0.3961], ["O", 0.7706, 0.1787, 0.5786], ["O", 0.7053, 0.0264, 0.2575], ["O", 0.7004, 0.6913, 0.5101], ["Mg", 0.966, 0.0817, 0.7004], ["O", 0.8933, 0.4778, 0.5167], ["Mg", 0.5054, 0.2149, 0.4718], ["Mg", 0.2917, 0.2662, 0.4243], ["Al", 0.6326, 0.6704, 0.7864], ["Mg", 0.5616, 0.0778, 0.2872], ["Mg", 0.3861, 0.6301, 0.8556], ["Mg", 0.8396, 0.5155, 0.4463], ["Mg", 0.3814, 0.7895, 0.3295], ["O", 0.2677, 0.9353, 0.4082], ["O", 0.6214, 0.7768, 0.3857], ["O", 0.1421, 0.8639, 0.5109], ["O", 0.911, 0.7071, 0.577], ["O", 0.236, 0.4048, 0.8641], ["Mg", 0.3894, 0.0906, 0.6887], ["Mg", 0.8574, 0.0575, 0.589], ["O", 0.7081, 0.4354, 0.6164], ["Mg", 0.5748, 0.3554, 0.7507], ["Mg", 0.3286, 0.4637, 0.3392], ["O", 0.6408, 0.4192, 0.48], ["Mg", 0.5866, 0.0149, 0.698], ["O", 0.9444, 0.9831, 0.6362], ["Mg", 0.7468, 0.5338, 0.5477], ["Mg", 0.1399, 0.0189, 0.6388], ["Mg", 0.5328, 0.1094, 0.793], ["Mg", 0.6152, 0.818, 0.237], ["O", 0.9231, 0.6974, 0.6865], ["O", 0.1952, 0.7601, 0.3133], ["Mg", 0.5221, 0.5019, 0.499], ["O", 0.3926, 0.9907, 0.8501], ["O", 0.737, 0.8004, 0.2869], ["Mg", 0.301, 0.8028, 0.6298], ["O", 0.0129, 0.9015, 0.3459], ["Mg", 0.8262, 0.2206, 0.8444], ["Mg", 0.3983, 0.7509, 0.7368], ["Al", 0.326, 0.4636, 0.5849], ["O", 0.2643, 0.4732, 0.2715], ["Mg", 0.288, 0.3217, 0.6988], ["O", 0.4199, 0.6501, 0.5784], ["Al", 0.573, 0.0462, 0.5812], ["Mg", 0.3519, 0.7327, 0.5291], ["Mg", 0.5585, 0.9907, 0.8768], ["Al", 0.9341, 0.7372, 0.3822], ["O", 0.9766, 0.4392, 0.3117], ["Mg", 0.5898, 0.4342, 0.4031], ["Mg", 0.4606, 0.0714, 0.3841], ["O", 0.3881, 0.0701, 0.3096], ["O", 0.7725, 0.3841, 0.3892], ["Mg", 0.3164, 0.02, 0.5425], ["O", 0.859, 0.118, 0.359], ["Mg", 0.1776, 0.7665, 0.4501], ["O", 0.5099, 0.5671, 0.8304], ["Mg", 0.8837, 0.7097, 0.7588], ["Mg", 0.6715, 0.6577, 0.3399], ["O", 0.674, 0.5603, 0.7461], ["Mg", 0.3309, 0.1207, 0.8577], ["Al", 0.8148, 0.4374, 0.3249], ["Al", 0.9395, 0.1044, 0.4731], ["O", 0.5156, 0.4723, 0.3234], ["O", 0.4668, 0.3195, 0.6839], ["Mg", 0.0594, 0.6704, 0.5447], ["O", 0.3726, 0.2888, 0.2437], ["Mg", 0.921, 0.5646, 0.6359], ["O", 0.7896, 0.087, 0.7048], ["O", 0.8573, 0.6188, 0.3222], ["O", 0.0839, 0.1365, 0.4335], ["O", 0.751, 0.6246, 0.4034], ["O", 0.3051, 0.1583, 0.4864], ["Mg", 0.7429, 0.2786, 0.6377], ["O", 0.9303, 0.1279, 0.8718], ["O", 0.0675, 0.8371, 0.2302], ["O", 0.2356, 0.3714, 0.7637], ["Mg", 0.7109, 0.9326, 0.3327], ["O", 0.6784, 0.1994, 0.8896], ["O", 0.8057, 0.7887, 0.8088], ["H", 0.7906, 0.0778, 0.2373], ["H", 0.0662, 0.8705, 0.1967], ["H", 0.7587, 0.5411, 0.1984], ["H", 0.3749, 0.2237, 0.2201], ["H", 0.5721, 0.7876, 0.9136], ["H", 0.6776, 0.2551, 0.9171], ["H", 0.9624, 0.1495, 0.9063], ["H", 0.2173, 0.3778, 0.899]]}, "structure_after_r2scan": {"lattice_angstrom": [[11.0, 0.0, 0.0], [-5.5, 9.526, 0.0], [0.0, 0.0, 26.459]], "sites_fractional": [["Mo", 0.2721, 0.7128, 0.054], ["S", 0.9369, 0.3767, 0.9957], ["S", 0.9407, 0.381, 0.1142], ["Mo", 0.4381, 0.0458, 0.0564], ["S", 0.1056, 0.7123, 0.9945], ["S", 0.1058, 0.7139, 0.1123], ["Mo", 0.2727, 0.2134, 0.0549], ["S", 0.939, 0.8804, 0.9945], ["S", 0.9389, 0.8791, 0.1126], ["Mo", 0.4402, 0.5468, 0.054], ["S", 0.106, 0.2127, 0.9955], ["S", 0.1053, 0.2128, 0.1137], ["Mo", 0.6056, 0.8785, 0.0547], ["S", 0.2725, 0.5462, 0.9949], ["S", 0.2734, 0.5463, 0.1124], ["Mo", 0.6058, 0.3805, 0.0563], ["S", 0.2753, 0.0481, 0.9956], ["S", 0.2697, 0.0453, 0.1142], ["Mo", 0.7733, 0.7124, 0.0537], ["S", 0.4404, 0.3789, 0.9958], ["S", 0.4385, 0.3815, 0.1142], ["Mo", 0.9386, 0.0461, 0.0544], ["S", 0.6071, 0.7133, 0.9952], ["S", 0.6082, 0.712, 0.1128], ["Mo", 0.7721, 0.2124, 0.0562], ["S", 0.4396, 0.8824, 0.9963], ["S", 0.4378, 0.8765, 0.1145], ["Mo", 0.9396, 0.5458, 0.054], ["S", 0.6041, 0.2138, 0.9991], ["S", 0.6054, 0.213, 0.1157], ["Mo", 0.1059, 0.8798, 0.0534], ["S", 0.7709, 0.5433, 0.9954], ["S", 0.7756, 0.5483, 0.1136], ["Mo", 0.1056, 0.3794, 0.0544], ["S", 0.7709, 0.0467, 0.9962], ["S", 0.7722, 0.0441, 0.1144], ["O", 0.6544, 0.0306, 0.8141], ["O", 0.1571, 0.6086, 0.2052], ["Mg", 0.7268, 0.9438, 0.7687], ["Mg", 0.1063, 0.4838, 0.6566], ["O", 0.4611, 0.7804, 0.4729], ["O", 0.1525, 0.1028, 0.7028], ["Mg", 0.4094, 0.6423, 0.4197], ["Mg", 0.0858, 0.5904, 0.3522], ["Mg", 0.8423, 0.2227, 0.2943], ["O", 0.9505, 0.3194, 0.7942], ["Mg", 0.1753, 0.7711, 0.2406], ["O", 0.1875, 0.2436, 0.3322], ["Mg", 0.9153, 0.8281, 0.519], ["O", 0.5243, 0.1628, 0.5423], ["Mg", 0.1799, 0.9276, 0.3356], ["O", 0.7476, 0.9602, 0.4619], ["O", 0.8966, 0.2493, 0.4701], ["O", 0.9705, 0.2352, 0.241], ["Mg", 0.9267, 0.9449, 0.8409], ["O", 0.4386, 0.4141, 0.5664], ["O", 0.9387, 0.0303, 0.7729], ["Mg", 0.8318, 0.7672, 0.6348], ["O", 0.4919, 0.7734, 0.8988], ["O", 0.4058, 0.4693, 0.4355], ["O", 0.1359, 0.0732, 0.8387], ["O", 0.5248, 0.9661, 0.3498], ["Mg", 0.1533, 0.2612, 0.2581], ["O", 0.3929, 0.9416, 0.7438], ["O", 0.1748, 0.6161, 0.7137], ["Mg", 0.1378, 0.4868, 0.7731], ["O", 0.5644, 0.7584, 0.7571], ["O", 0.5304, 0.0991, 0.6415], ["O", 0.0999, 0.6195, 0.6089], ["O", 0.2719, 0.6615, 0.8081], ["Mg", 0.1279, 0.9853, 0.4505], ["O", 0.1565, 0.6221, 0.4944], ["Mg", 0.0064, 0.0881, 0.3603], ["O", 0.3983, 0.7946, 0.255], ["Mg", 0.1031, 0.7503, 0.7069], ["O", 0.2312, 0.4067, 0.6455], ["Mg", 0.1129, 0.0086, 0.7672], ["O", 0.6352, 0.219, 0.7392], ["O", 0.6978, 0.5709, 0.2236], ["Mg", 0.0643, 0.2216, 0.8126], ["O", 0.0756, 0.8128, 0.7741], ["O", 0.451, 0.806, 0.666], ["O", 0.93, 0.8336, 0.4415], ["Mg", 0.0432, 0.4217, 0.5067], ["O", 0.9021, 0.3832, 0.6713], ["Mg", 0.2517, 0.8263, 0.8031], ["Mg", 0.0467, 0.4378, 0.2443], ["Mg", 0.6229, 0.8299, 0.5167], ["Mg", 0.8286, 0.2631, 0.7331], ["Mg", 0.7311, 0.7775, 0.4371], ["O", 0.4312, 0.2362, 0.807], ["O", 0.2737, 0.6077, 0.3666], ["Mg", 0.4668, 0.2684, 0.6], ["O", 0.2603, 0.123, 0.5915], ["Mg", 0.1758, 0.1873, 0.54], ["Mg", 0.8506, 0.7396, 0.2647], ["O", 0.3769, 0.8934, 0.5661], ["O", 0.9613, 0.0434, 0.5301], ["Mg", 0.6078, 0.5046, 0.67], ["O", 0.2119, 0.9009, 0.6605], ["Mg", 0.4981, 0.4925, 0.2415], ["Al", 0.3159, 0.6233, 0.227], ["Mg", 0.737, 0.2514, 0.5137], ["O", 0.169, 0.3643, 0.5401], ["O", 0.6292, 0.9047, 0.5833], ["O", 0.631, 0.6765, 0.6418], ["Mg", 0.353, 0.3636, 0.8166], ["O", 0.9957, 0.6424, 0.4056], ["O", 0.6874, 0.2765, 0.2898], ["Mg", 0.3772, 0.2542, 0.3196], ["Al", 0.5314, 0.7493, 0.6224], ["O", 0.5898, 0.1202, 0.4414], ["O", 0.4685, 0.6318, 0.2044], ["Mg", 0.7783, 0.2184, 0.4063], ["Mg", 0.576, 0.9353, 0.4259], ["O", 0.4225, 0.2418, 0.3946], ["O", 0.7513, 0.1678, 0.5776], ["O", 0.6775, 0.0254, 0.2538], ["O", 0.685, 0.695, 0.5084], ["Mg", 0.9475, 0.0655, 0.6998], ["O", 0.8717, 0.467, 0.516], ["Mg", 0.4864, 0.2132, 0.4732], ["Mg", 0.2723, 0.2659, 0.4287], ["Al", 0.6132, 0.6505, 0.7891], ["Mg", 0.5382, 0.0814, 0.2856], ["Mg", 0.3628, 0.6068, 0.8571], ["Mg", 0.8196, 0.5083, 0.4454], ["Mg", 0.3578, 0.789, 0.3279], ["O", 0.2461, 0.9313, 0.4071], ["O", 0.595, 0.7749, 0.3835], ["O", 0.1183, 0.8555, 0.5101], ["O", 0.8884, 0.6938, 0.5762], ["O", 0.2166, 0.3836, 0.8656], ["Mg", 0.3702, 0.0767, 0.6882], ["Mg", 0.8385, 0.0472, 0.5886], ["O", 0.6889, 0.4235, 0.6173], ["Mg", 0.5581, 0.3379, 0.7509], ["Mg", 0.2928, 0.457, 0.3339], ["O", 0.6208, 0.4185, 0.4793], ["Mg", 0.568, 0.0013, 0.6972], ["O", 0.9263, 0.971, 0.6349], ["Mg", 0.7271, 0.5172, 0.5481], ["Mg", 0.121, 0.0035, 0.6384], ["Mg", 0.5153, 0.0892, 0.793], ["Mg", 0.587, 0.8183, 0.2349], ["O", 0.9034, 0.6857, 0.6867], ["O", 0.1714, 0.7592, 0.3119], ["Mg", 0.5071, 0.5066, 0.501], ["O", 0.3756, 0.9697, 0.8519], ["O", 0.7057, 0.7948, 0.284], ["Mg", 0.2833, 0.7905, 0.629], ["O", 0.9868, 0.8953, 0.3429], ["Mg", 0.8091, 0.1963, 0.8446], ["Mg", 0.3809, 0.7341, 0.7367], ["Al", 0.3066, 0.4528, 0.585], ["O", 0.2391, 0.4694, 0.2643], ["Mg", 0.2702, 0.3076, 0.6984], ["O", 0.397, 0.6391, 0.5782], ["Al", 0.5531, 0.0367, 0.5807], ["Mg", 0.3312, 0.7229, 0.5281], ["Mg", 0.5387, 0.961, 0.8758], ["Al", 0.9096, 0.7324, 0.3801], ["O", 0.9572, 0.4351, 0.3092], ["Mg", 0.5642, 0.4339, 0.405], ["Mg", 0.4384, 0.0734, 0.3834], ["O", 0.3632, 0.0717, 0.3075], ["O", 0.7556, 0.3784, 0.3878], ["Mg", 0.2953, 0.0103, 0.5416], ["O", 0.8374, 0.1152, 0.3553], ["Mg", 0.155, 0.7604, 0.4492], ["O", 0.4919, 0.5486, 0.834], ["Mg", 0.8638, 0.6936, 0.7592], ["Mg", 0.6387, 0.6526, 0.3378], ["O", 0.6542, 0.5432, 0.7476], ["Mg", 0.3132, 0.0997, 0.8569], ["Al", 0.7949, 0.433, 0.3241], ["Al", 0.9203, 0.0993, 0.4718], ["O", 0.4802, 0.4714, 0.3195], ["O", 0.4488, 0.3053, 0.6849], ["Mg", 0.0393, 0.6627, 0.5445], ["O", 0.3429, 0.2842, 0.2389], ["Mg", 0.9011, 0.5527, 0.636], ["O", 0.7706, 0.0695, 0.705], ["O", 0.8356, 0.6114, 0.3186], ["O", 0.0645, 0.1326, 0.4316], ["O", 0.7254, 0.6217, 0.3994], ["O", 0.2838, 0.1506, 0.4869], ["Mg", 0.7245, 0.2675, 0.6366], ["O", 0.9158, 0.1073, 0.8724], ["O", 0.0347, 0.8276, 0.2273], ["O", 0.2204, 0.3556, 0.7647], ["Mg", 0.6858, 0.9303, 0.3309], ["O", 0.6708, 0.1645, 0.8957], ["O", 0.7862, 0.7667, 0.812], ["H", 0.7619, 0.0769, 0.2329], ["H", 0.0269, 0.8573, 0.1939], ["H", 0.7276, 0.5031, 0.2186], ["H", 0.3512, 0.2141, 0.22], ["H", 0.5701, 0.7573, 0.9013], ["H", 0.6615, 0.2181, 0.9222], ["H", 0.9556, 0.1345, 0.9056], ["H", 0.1947, 0.3502, 0.8999]]}, "definitions": "The barrier for holes is the channel's valence edge less the insulator's, and that for electrons is the insulator's conduction edge less the channel's. By our own rule, the glass's valence edge passes over one filled level for every 20 anions, which in oxides usually puts it 0.2 to 0.7 eV under the highest, and with nitrogen can put it further. Its conduction edge passes over up to as many empty levels that are spread over fewer than ten atoms.", "run_times": ["r²SCAN and HSE06 on the channel in our DFT code, 2 runs (3 to 12 atoms): 8 to 30 s each on 16 vCPUs (AMD EPYC, Intel Xeon).", "melt, quench and vibrations of the glass with PET-MAD, 6 runs (131 atoms): 1,140 to 2,102 s each on 4 vCPUs (AMD EPYC, Intel Xeon).", "r²SCAN relaxation of the glass in our DFT code, 6 runs (131 atoms): 103 to 447 s each on 16 vCPUs (AMD EPYC, Intel Xeon).", "levels of the glass in our DFT code, once with HSE06 and twice with dielectric-dependent PBE0, 6 runs (131 atoms): 285 to 595 s each on 16 vCPUs (AMD EPYC).", "melt and quench of the film with PET-MAD, 16 runs (166 atoms): 1,147 to 3,192 s each on 4 vCPUs (AMD EPYC, Intel Xeon).", "relaxation of the sheet on the film with PET-MAD and D3, 16 runs (202 atoms): 374 to 704 s each on 4 vCPUs (AMD EPYC, Intel Xeon).", "r²SCAN+rVV10 relaxation of the stack in our DFT code, 16 runs (202 atoms): 73 to 170 s each on 16 vCPUs (AMD EPYC, Intel Xeon)."]}